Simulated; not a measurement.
{"formula": "Rb4PbBr6", "space_group": "R-3c", "property": "lattice thermal conductivity", "of": {"temperature_K": 600}, "method": {"name": "the phonons' Boltzmann equation with three-phonon, four-phonon and isotope scattering, and wave-like tunnelling between branches, on forces from r²SCAN+rVV10", "program": "The DFT code, phono3py 4.13 and FourPhonon 1.3, with our own scripts for the force constants", "known_error": "In our tests near 300 K, some in PBEsol, crystals that were too anharmonic for this method or had imaginary modes came out at 0.3 to 4 times the measured value."}, "notes": ["An element's sites are numbered in the order in which the structure lists them.", "Wavevectors q are in the reciprocal axes of the conventional cell.", "The vibrations are calculated without spin–orbit coupling, which can shift them with such heavy atoms.", "The remaining notes are on the crystal's structure and ground state.", "Without spin–orbit coupling, the gap in r²SCAN+rVV10 of a halide of Tl or Pb is typically about 10% too narrow.", "With spin–orbit coupling a gap in r²SCAN+rVV10 is usually too narrow, so it needn't be nearer the real one than the gap without."], "caution": "Some of these results are doubtful; see the notes after them.", "values": {"conductivity_W_per_m_K": null}, "structure": {"cell": {"a": 13.19, "c": 16.374}, "sites": [["Rb", "6a", 0, 0, 0.25], ["Rb", "18e", 0.3823, 0, 0.25], ["Pb", "6b", 0, 0, 0], ["Br", "36f", 0.0338, 0.2004, 0.3931]], "relaxed_in": "r²SCAN+rVV10", "starting_structure": "a measured one from the Crystallography Open Database"}, "ground_state": {"method": "r²SCAN+rVV10", "program": "dft", "energy_above_hull_meV_per_atom": 0, "magnetic_order": "none"}, "notes_on_the_results": {"notes": ["The conductivity isn't settled, since in displacements as large as thermal motion's at 600 K the cubic forces are 45.8% of the harmonic ones, and we trust force constants of the lattice at rest only up to 30%. The fitted force constants give no imaginary phonon.", "Its phonons' widths are on average 19.5% of their frequencies, counting none as over 100%, where we trust this perturbation theory only up to 8%. Without four-phonon scattering, whose calculated rates are unsure once they are so high, the mean width would be 10.9%. The solution itself came to 0.22 W/(m K), as a mean over directions. That and the figures below may be far off, and count as no values. In our tests, crystals that were too anharmonic mostly came out at 0.4 to 0.9 times their measured conductivities, but CuI at 4 times. The force constants were fitted to the forces in 64 randomly displaced supercells, with Born charges found by perturbation theory with r²SCAN.", "By direction, the solution came to 0.20 W/(m K) in the plane of a and b, and 0.26 along c.", "The heat capacity is 1.10 MJ/(m³ K). In displacements as large as classical thermal motion's, the cubic forces are 46% of the harmonic ones. The strongest bonds set that figure, which says little of a loosely held atom. Over all the modes, most of which carry little heat, the phonons' widths are on average 19.5% of their frequencies, and would be 10.9% without four-phonon scattering. Four-phonon collisions make 21% of the scattering of those that carry the heat.", "Half of the heat is carried by phonons below 20 cm⁻¹, and nine tenths below 70, in a spectrum that reaches 141. Half is carried by free paths of over 2.7 nm, in modes that hold 0.83% of the heat capacity. Half is carried by phonons that are faster than 1.3 km/s, and half by those that live longer than 1.9 ps. These medians follow whichever modes still carry the heat, so more scattering can raise them.", "By frequency, in steps of 20 cm⁻¹ from zero, the shares of the heat are 50, 30, 8, 4, 3 and 3%, with 2% above 120. By branch, counted from the lowest at each wavevector, the first 6 carry 21, 22, 21, 7, 5 and 2%, and the other 60 together 22%.", "These are the 8 modes with the largest shares of the heat on this mesh of 375 wavevectors, each with its number of equivalent wavevectors, its frequency, speed and lifetime, and their joint share: branch 3 at q = (1/5, 0, 0), ×6, 14 cm⁻¹, 2.3 km/s, 4.9 ps, 5.6%; branch 3 at q = (0, 0, 1/5), ×2, 11 cm⁻¹, 2.6 km/s, 12 ps, 3.8%; branch 2 at q = (1/5, 0, 0), ×6, 9 cm⁻¹, 1.5 km/s, 7.0 ps, 3.5%; branch 3 at q = (1/5, 0, 1/5), ×6, 18 cm⁻¹, 2.4 km/s, 3.4 ps, 3.3%; branch 1 at q = (1/5, 0, 0), ×6, 7 cm⁻¹, 1.3 km/s, 8.6 ps, 2.9%; branch 3 at q = (0, 1/5, 1/5), ×6, 18 cm⁻¹, 2.4 km/s, 3.0 ps, 2.8%; branch 2 at q = (0, 1/5, 1/5), ×6, 10 cm⁻¹, 1.4 km/s, 6.7 ps, 2.3%; branch 1 at q = (0, 1/5, 1/5), ×6, 10 cm⁻¹, 1.4 km/s, 7.0 ps, 2.2%. The modes nearest Γ also stand for the longer waves that the mesh misses, so their shares, and those of the lowest frequencies, depend on the mesh. The four-phonon rates are sampled at random, so the lifetime and share of a mode that is scattered mostly that way can be far off.", "It would be 11% higher without four-phonon scattering, the same with one isotope of each element, and the same by relaxation times. Tunnelling between modes gives 65% of it, or 0.14 W/(m K), which is left out of the shares of the heat above. Our own correction for the longest sound waves, which phono3py's mesh samples poorly, gives 5% of the conductivity. In grains of 100 nm, whose walls scatter every phonon, it is 0.21 W/(m K), or 95% as much. That includes 0.14 W/(m K) of tunnelling, which was calculated again with the walls' scattering added to the modes' widths. Of the heat in those grains, tunnelling aside, half is carried below 22 cm⁻¹ and nine tenths below 74, and the lowest three branches carry 62%. With tunnelling, the conductivity within such a grain is 0.19 W/(m K) along a, 0.19 along b and 0.25 along c. Tunnelling isn't calculated again for the mean values without four-phonon scattering and with one isotope of each element, but is held at 0.14 W/(m K).", "By the fitted force constants, the lowest optical mode at Γ is 23 cm⁻¹, with 51% of its kinetic energy on Rb (37% on Rb1 and 15% on Rb2) and 49% on Br; and the lowest mode of the waves that double the cell, at q = (1/2, 0, 1/2), is 22 cm⁻¹, moving the atoms mostly perpendicular to c, with 48% of its kinetic energy on Br, 35% on Rb (21% on Rb2 and 14% on Rb1) and 17% on Pb. Under 40 cm⁻¹ the fit can be off by tens of cm⁻¹, and can hide a weak instability. A mode can be low because its atoms are heavy, so these shares needn't show which atom is held most loosely.", "At 600 K its phonons are strongly damped. Heat then also shifts their frequencies, which is left out, and can change the value by a third or more.", "A separate calculation of its harmonic spectrum, by frozen waves, found no imaginary mode at its own wavevectors."]}, "run_times": {"this_property": ["Drawing of randomly displaced supercells: 2 s on 4 vCPUs (AMD EPYC).", "r²SCAN+rVV10 single point, 68 runs: from 9 s (66 atoms, 2 k-points) to 53 s (110 atoms, 4 k-points) on 16 vCPUs (AMD EPYC), summing to 20 min.", "r²SCAN DFPT permittivity and Born charges with their ground state (22 atoms, 3×3×3 k-mesh, further k-points of its own for the field's response): 18 s on 16 vCPUs (AMD EPYC).", "phono3py and FourPhonon, phonon Boltzmann transport with three-phonon scattering and randomly sampled four-phonon processes, after a fit of force constants to given forces (22 atoms, 375 three-phonon q-points): 4.9 min on 16 vCPUs (AMD EPYC).", "Together these used 6.7 vCPU-hours."]}}